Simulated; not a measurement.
{"formula": "Cu4Zr7S16", "space_group": "R3m", "property": "doping limits", "method": {"name": "r²SCAN supercells of the charged native defects, at one k-point, corrected for their size, and set against HSE06's band edges", "program": "VASP 6.6.1, with our DFT code for the band edges and the permittivity, and pydefect 0.10.1 for the correction", "known_error": "Where two crystals' limits differed by 0.75 eV or more, the one with the lower value had reached the higher measured carrier density in 26 of 26 p-type pairs, mostly against three oxides, and 36 of 47 n-type ones, and in wide gaps the limits can be too hopeful by 0.7 eV or more."}, "notes": ["A limit is the Fermi level at which the first of these native defects costs nothing, and says nothing of whether a dopant dissolves or is shallow.", "The remaining notes are on the crystal's structure and ground state.", "r²SCAN puts Cu's and Ag's filled d levels too high, so such a compound's gap is typically 0.6 to 1.1 eV too narrow, and can close."], "values": {"host_band_gap_eV": 1.09, "p_type_limit_above_valence_band_eV": 1.03, "n_type_limit_below_conduction_band_eV": -0.34, "growth_for_these_limits": "the best for each doping", "are_only_lower_bounds": true}, "structure": {"cell": {"a": 7.424, "c": 35.788}, "sites": [["Cu", "3a", 0, 0, 0], ["Cu", "3a", 0, 0, 0.119], ["Cu", "3a", 0, 0, 0.2866], ["Cu", "3a", 0, 0, 0.6202], ["Zr", "3a", 0, 0, 0.8099], ["Zr", "9b", 0.1616, 0.8384, 0.3891], ["Zr", "9b", 0.1676, 0.8324, 0.8931], ["S", "3a", 0, 0, 0.1845], ["S", "3a", 0, 0, 0.4304], ["S", "3a", 0, 0, 0.6838], ["S", "3a", 0, 0, 0.9341], ["S", "9b", 0.1612, 0.8388, 0.7658], ["S", "9b", 0.1678, 0.8322, 0.2642], ["S", "9b", 0.1694, 0.8306, 0.0176], ["S", "9b", 0.1743, 0.8257, 0.5178]], "relaxed_in": "r²SCAN", "starting_structure": "a guess, made by putting other elements into another crystal's structure, and relaxing or resizing it with learned potentials"}, "ground_state": {"method": "r²SCAN", "program": "our DFT code", "energy_above_hull_meV_per_atom": 0, "magnetic_order": "none"}, "notes_on_the_results": {"notes": ["The limits are from vacancies of Cu, Zr and S; interstitial Cu, Zr and S; the antisites S on Cu, S on Zr, Cu on S, Zr on S, Zr on Cu and Cu on Zr. Of the sites of Cu and S, only three each were calculated. Net charges are in brackets, with any spin. With its electrons paired, each is taken at its usual charges, or, if it has none, at growing charges of both signs, up to one that is too great for it, and beyond 4 only as far as its ions' full charges lead. Unpaired electrons are tried where one of those states has a level for them. A listed state needn't be the defect's stable one anywhere in the gap, and at a high charge may include carriers that the host traps beside it. The supercell has 81 atoms, and its images lie 12.7 Å apart. There, at one mean-value k-point, away from Γ, VASP relaxed 118 defect structures with PBEsol, and then, with r²SCAN, each defect's best at each charge that it held. A relaxation stops, often at its first step in the second functional, once it is predicted to gain under 4 meV more in the first or 8 meV in the second, and that gain is counted. One that runs out of steps may have up to 50 meV left. The size correction (after Kumagai and Oba) uses a static permittivity of 18 to 30 by axis, from our DFT code's perturbation theory with r²SCAN. That functional gives this crystal a direct gap of only 0.46 eV, so the permittivity is a rough one, from a coarse k-mesh that avoids the points of high symmetry.", "Aligned by the mean electrostatic potential, HSE06's valence-band top lies 0.50 eV below r²SCAN's, and its conduction-band bottom 0.13 eV above r²SCAN's, whose gap is 0.46 eV with the supercell's settings. The chemical potentials are bounded by the crystal's competing phases, calculated in our DFT code with r²SCAN at 0 K. Any lower form of its own formula is ignored.", "p-type limit: 1.03 eV, counted from the valence-band top into the gap. With the Fermi level there, interstitial Cu (+) costs nothing. This is in the growth that favours p-type doping most, with chemical potentials, counted from the elements at 0 K, of −0.32 eV for Cu, −4.79 eV for Zr and −0.29 eV for S, in equilibrium with solid ZrS₂ from the Materials Project and solid ZrS₃ from the Materials Project.", "In that growth, with the Fermi level at the valence-band top, the formation energies, in the order in which the donors would pin it, are −1.03 eV for interstitial Cu (+), −2.72 eV for Zr on Cu (3+), −1.14 eV for interstitial Zr (4+), −0.18 eV for Zr on S (6+), −0.08 eV for Cu on S (4+, spin 1/2), −0.06 eV for interstitial Zr (3+, spin 1/2), 0.25 eV for Cu on S (3+), 0.17 eV for the S vacancy (2+), 0.28 eV for S on Cu (3+), 0.54 eV for S on Cu (2+, spin 1/2), 2.09 eV for Zr on S (5+, spin 1/2), 2.96 eV for Zr on S (4+), 1.88 eV for Cu on S (2+, spin 1/2), 2.61 eV for S on Zr (2+), 1.31 eV for S on Cu (+), 2.00 eV for S on Zr (+, spin 1/2) and 2.56 eV for Cu on S (+). Where a defect costs more at a greater charge, by these energies it never takes that charge with the Fermi level in the gap. For a lower form of Zr on S (4+) there is only a rough estimate from PBEsol, by which it would pin the Fermi level later. Interstitial Cu (+) has 4 S at 2.31 Å.", "n-type limit: −0.34 eV, counted from the conduction-band bottom into the gap, and so inside the band. Only with the Fermi level there would the Cu vacancy (−) cost nothing. This is in the growth that favours n-type doping most, with chemical potentials, counted from the elements at 0 K, of 0.00 eV for Cu, −3.50 eV for Zr and −0.94 eV for S, in equilibrium with elemental Cu and solid ZrS₂ from the Materials Project.", "In that growth, with the Fermi level at the conduction-band bottom, the formation energies, in the order in which the acceptors would pin it, are 0.34 eV for the Cu vacancy (−), 1.84 eV for Cu on Zr (3−), 2.73 eV for the Zr vacancy (4−), 2.00 eV for Cu on Zr (2−, spin 1/2), 4.75 eV for S on Zr (4−), 4.75 eV for S on Zr (3−, spin 1/2), 4.14 eV for S on Zr (2−), 6.13 eV for interstitial S (2−) and 4.51 eV for S on Zr (−, spin 1/2). Where a defect costs more at a greater charge, by these energies it never takes that charge with the Fermi level in the gap. Around the Cu vacancy (−), its 4 nearest S (at first 2.33 Å away) move about 0.05 Å outwards.", "S on Zr (4+) and S on Zr (3+) are left out, since each doesn't hold that charge here, and takes electrons from the valence band or from distant atoms. Zr on S (2+), the S vacancy (2−), the S vacancy (−), S on Zr (6−), S on Zr (5−), Cu on S (−), Zr on S (2−) and Zr on S (−) are left out, since each doesn't hold that charge here, and gives electrons to the conduction band or to distant atoms. Interstitial S (−) is left out, since it gave no energy, so a limit may in truth lie deeper in the gap. Whether a defect holds a charge was tested only in PBEsol or r²SCAN, so a state that is left out might be held with the Fermi level between r²SCAN's band edge and HSE06's. The n-type limit lies beyond r²SCAN's own band edge, so such a state could pin the Fermi level sooner. A hole or an electron in a wide orbital that is made of a band's own states is taken to move with that band's edge from r²SCAN to HSE06. The formation energies above include that change, which is 0.13 eV for interstitial Zr (3+, spin 1/2) and 1.01 eV for S on Zr (2+)."]}, "run_times": {"this_property": ["Our DFT code, r²SCAN single point (27 atoms, 25 k-points): 12 s on 4 vCPUs (AMD EPYC).", "Our DFT code, HSE06 single point (27 atoms, 32 k-points): 97 s on 32 vCPUs (Intel Xeon).", "Our DFT code, r²SCAN single point with band energies (27 atoms, 32 k-points, bands at 4 k-points): 12 s on 4 vCPUs (AMD EPYC).", "Our DFT code, r²SCAN DFPT permittivity and Born charges with their ground state (27 atoms, 25 k-points): 15 min on 16 vCPUs (AMD EPYC).", "Our DFT code, r²SCAN DFPT Γ-point phonons with their ground state (27 atoms, 25 k-points): 4.1 h on 16 vCPUs (Intel Xeon).", "pydefect, finite-size charge corrections, 143 runs: 2 to 4 s each on 4 vCPUs, summing to 5.7 min.", "Its runs, timed or not, include those on the perfect crystal, and any on an element, but not those behind its hull of competing phases."]}}